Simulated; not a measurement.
{"formula": "Ti4Pt5Al", "space_group": "P4/mmm", "property": "plasma frequency and Fermi velocity", "method": {"name": "r²SCAN", "program": "The DFT code and BoltzTraP2 26.3.1", "known_error": "In our tests on 28 metals, its plasma frequencies missed the measured ones by 13% in the median and were mostly too high, most of all in the magnets Fe and FeSn, at 1.7 and 2.6 times the measured."}, "notes": ["BoltzTraP2 interpolated the bands from 891 irreducible k-points. The sums over the Fermi surface are at 300 K, without spin–orbit coupling. The plasma frequency is Drude's, unscreened. All electrons are taken to have one mean free path λ, which isn't calculated. Correlations that make electrons heavier are left out.", "These are the figures of the magnetic order that is given, and can change much with that order."], "caution": "The crystal's structure or ground state is in some doubt; see the notes after the results.", "structure": {"cell": {"a": 3.344, "c": 13.89}, "sites": [["Ti", "2g", 0, 0, 0.1003], ["Ti", "2g", 0, 0, 0.2978], ["Pt", "1c", 0.5, 0.5, 0], ["Pt", "2h", 0.5, 0.5, 0.2004], ["Pt", "2h", 0.5, 0.5, 0.4008], ["Al", "1b", 0, 0, 0.5]], "relaxed_in": "r²SCAN", "starting_structure": "a calculated one from the Alexandria database"}, "values": {"plasma_frequency_eV": 4.07, "rms_fermi_velocity_1e5_m_per_s": 3.86, "resistivity_times_mean_free_path_1e-16_ohm_m2": 11.9, "lowest_plasma_frequency_eV": 1.03, "highest_plasma_frequency_eV": 4.93, "resistivity_times_mean_free_path_along_best_axis_1e-16_ohm_m2": 8.14, "resistivity_times_mean_free_path_along_worst_axis_1e-16_ohm_m2": 163}, "ground_state": {"method": "r²SCAN", "program": "dft", "energy_above_hull_meV_per_atom": 107, "magnetic_order": "antiferromagnetic"}, "notes_on_the_results": {"notes": ["The plasma frequency is 4.93 eV in the ab plane and 1.03 along c, with a root mean square of 4.07. On their own k-mesh, these sums have 0.66 states per eV and atom at the Fermi level.", "The resistivity times λ is 8.14 × 10⁻¹⁶ Ω m² in the ab plane and 163 along c, with a harmonic mean of 11.9.", "The remaining notes are on the crystal's structure and ground state.", "DFT often gives a metal weak moments that the real one lacks, so this one's may not be real."]}, "run_times": {"this_property": ["r²SCAN single point with band energies, 8 runs (10 atoms, 576 k-points, spin-polarised): from 19 s (bands at 344 k-points) to 76 s (bands at 320 k-points) on 16 vCPUs, summing to 6.2 min.", "BoltzTraP2, band interpolation and Boltzmann transport, 4 runs (10 atoms, 22 bands): from 6 s (63 irreducible k-points) to 14 s (891 irreducible k-points) on 4 vCPUs (Intel Xeon), summing to 35 s.", "Together these used 1.7 vCPU-hours."]}}